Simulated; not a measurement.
{"material": "amorphous SiO₂/largely crystalline HfO₂ with an oxide layer of 50% Hg and 50% Lu", "family": "dipole layers between amorphous silica and largely crystalline hafnia", "design": {"dopant": "Lu", "codopant": "Hg", "share": 50}, "added_cations_1e14_per_cm2": {"Hg": 3.63, "Lu": 3.63}, "method": "Learned potentials made this structure. NEP89 quenched the two films, and PET-MAD relaxed them, and then, with every mass set to 25 u, melted the middle of the stack at 5000 K, held it at 3200 K for 4.5 ps, cooled it to 1400 K in 9 ps and then to 100 K, and relaxed it. r²SCAN at 500 eV (PAW, Γ point, dipole correction) then relaxed it for up to 12 steps, towards 0.12 eV/Å. Atoms tagged 0 stayed where the potentials put them, and those tagged 2 moved as one body. The undoped stacks' and crystalline oxides' values were calculated beforehand in the DFT code, with the same PAW files. A threshold shift is the vacuum step of a blank, which is the same stack with a layer of HfO₂, less this stack's.", "check_against_measurements": "This method missed its check: for six elements, differences between mean shifts were 0.32 V off, where 0.25 was allowed and predicting no change gives 0.44. That supports a large change's direction, and not its size. The other quantities are unchecked. No measured shift was compared for Hg. No measured shift was compared for Lu.", "limits": "There is no silicon channel, gate metal or fixed charge, and the layer was put at the interface by hand. The potentials have no explicit long-range electrostatics. PET-MAD's energies favour large dipoles more than r²SCAN's do, so it probably exaggerates differences between layers. The slab's free faces can set its gap. The melt's height is fixed by an assumed volume for each oxide, which the added thickness mostly repeats.", "note": "This is one small glass. Its step scatters from glass to glass by 0.6 to 1.2 V, depending on the layer, so only the mean of many is a prediction. A state's shares are as the DFT code divides it among the atoms, and another division would give other shares.", "zero_of_the_shifts": "The blank only adds HfO₂ to HfO₂, which should shift nothing, yet its vacuum step lies 0.26 ± 0.05 V from that of the stack with no layer, for an unknown cause. So the zero of these shifts is unsure by about that much, and those from the blank were mostly more negative than the measured ones.", "r2SCAN": {"vacuum_step_hafnia_less_silica_eV": -0.521, "slab_gap_eV": 2.392, "highest_filled_state_shares": {"O": 0.86, "Si": 0.0, "Hf": 0.03, "Hg": 0.09, "Lu": 0.01}, "lowest_empty_state_shares": {"O": 0.49, "Si": 0.05, "Hf": 0.0, "Hg": 0.44, "Lu": 0.02}, "threshold_shift_V": -0.745, "largest_force_left_eV_per_angstrom": 0.088, "dopants": {"Hg": {"effective_coordination_number": 3.14, "oxygen_bond_angstrom": 2.19, "share_of_its_oxygens_on_Si": 0.69, "share_of_its_oxygens_on_Hf": 0.38}, "Lu": {"effective_coordination_number": 5.46, "oxygen_bond_angstrom": 2.246, "share_of_its_oxygens_on_Si": 0.65, "share_of_its_oxygens_on_Hf": 0.45}}, "Si_O_Si_bridges": 40, "oxygens_on_one_Si": 16, "O_O_bonds": 0}, "structure_from_the_learned_potentials": {"cell_angstrom": [10.5, 10.5, 29.0], "elements": "O O Si O O O O O O Si Si O Si Si Si O O O Si O O O Si O O O Si Si O O Si O O O Si O Si O O Si O O O O O Si O Si O Si Si O O Si Si Si O O O O O Si O O O O Si Si O O O O Hf O O Hf Hf O O Hf O O O Hf O O O O O O O O O Hf O O O Hf Hf O O Hf O Hf O O Hf O Hf O Hf O O O Hf O Hf Hf O O O O O Hf Hf O Hf Hf Hf Hf O O O O O O Hf O O O O Hf O O Hg Hg O Hg O O O O O O O Lu Hg Lu Lu Lu O O", "tags": "011110111000001011111011111000010110111000100010011000110110111011010101211221211111222112112222112221111222212121111222221121121111112211222222111111111111111111", "positions_angstrom": [[4.499, 5.243, 8.052], [2.051, 2.741, 9.732], [8.62, 5.673, 12.864], [1.798, 7.728, 13.439], [6.058, 3.047, 11.511], [5.368, 9.921, 7.882], [10.106, 6.284, 13.033], [6.081, 0.467, 12.295], [8.205, 5.721, 11.295], [0.792, 3.009, 8.702], [7.914, 2.068, 6.428], [8.447, 5.785, 8.561], [2.76, 0.124, 5.688], [0.438, 2.083, 5.918], [8.023, 6.599, 9.917], [2.792, 8.955, 5.274], [1.23, 8.459, 10.432], [9.048, 7.885, 10.048], [4.169, 6.326, 15.588], [7.191, 1.236, 14.499], [10.012, 8.8, 12.367], [0.823, 3.657, 5.533], [2.795, 8.824, 10.803], [6.136, 1.084, 9.853], [6.447, 9.178, 14.209], [8.535, 4.214, 13.555], [5.092, 3.98, 12.433], [3.788, 9.513, 8.075], [1.086, 4.467, 7.984], [6.609, 2.054, 5.423], [2.963, 7.455, 6.105], [3.76, 7.492, 10.738], [4.731, 3.863, 5.798], [7.516, 6.596, 13.804], [5.235, 6.852, 10.988], [4.02, 1.155, 5.269], [6.26, 7.674, 13.635], [5.44, 5.657, 16.386], [2.947, 9.763, 12.138], [8.201, 5.135, 7.104], [9.337, 1.757, 5.675], [6.716, 5.608, 6.535], [0.193, 1.658, 12.102], [8.079, 3.522, 7.132], [2.84, 0.066, 7.307], [6.01, 0.874, 8.298], [6.397, 6.87, 9.816], [5.057, 2.26, 5.956], [9.622, 5.495, 6.334], [9.778, 1.44, 10.786], [6.649, 1.577, 11.287], [3.342, 8.028, 7.582], [1.396, 0.926, 5.228], [5.08, 5.308, 6.523], [10.172, 8.87, 10.747], [0.22, 7.765, 13.44], [7.493, 1.018, 7.619], [5.973, 7.818, 12.068], [0.099, 7.586, 17.55], [1.676, 6.366, 6.122], [4.944, 5.345, 11.543], [9.634, 7.304, 16.216], [10.01, 2.604, 9.651], [4.261, 6.503, 5.725], [3.408, 9.75, 9.62], [3.663, 5.124, 18.142], [0.707, 5.04, 6.471], [6.038, 0.249, 13.903], [0.707, 1.94, 7.5], [3.698, 3.151, 12.762], [5.08, 1.998, 7.568], [8.272, 1.659, 11.431], [9.038, 4.739, 22.233], [5.526, 0.157, 20.004], [9.47, 5.743, 15.825], [3.787, 2.152, 23.339], [7.287, 2.153, 23.341], [4.576, 0.593, 14.489], [5.536, 6.101, 23.714], [0.999, 1.303, 16.284], [1.982, 10.234, 20.182], [3.372, 7.654, 16.091], [8.96, 7.521, 19.556], [9.118, 9.104, 18.242], [0.283, 8.876, 21.957], [9.039, 3.297, 23.763], [3.786, 8.875, 21.954], [3.184, 5.098, 15.129], [5.862, 2.988, 16.281], [3.79, 6.153, 21.755], [2.003, 2.253, 19.919], [7.659, 0.065, 17.849], [7.281, 8.874, 21.956], [9.031, 9.988, 22.241], [7.284, 6.155, 21.755], [9.032, 0.853, 23.713], [2.114, 7.432, 19.387], [0.347, 6.379, 19.529], [5.534, 9.991, 22.244], [7.291, 3.625, 21.947], [2.036, 3.294, 23.757], [0.368, 1.045, 19.63], [5.607, 4.916, 20.059], [2.168, 3.63, 18.471], [9.059, 5.011, 20.087], [0.287, 6.156, 21.754], [5.539, 4.741, 22.232], [5.535, 0.856, 23.72], [0.283, 7.398, 23.344], [9.005, 10.185, 20.082], [3.785, 7.399, 23.343], [2.866, 0.459, 17.739], [9.031, 8.543, 23.768], [0.74, 2.703, 14.734], [7.609, 1.593, 16.467], [0.147, 10.359, 17.945], [7.224, 6.366, 19.651], [0.285, 2.152, 23.337], [2.034, 6.099, 23.71], [3.789, 3.623, 21.945], [2.035, 0.852, 23.71], [0.283, 0.904, 21.754], [0.337, 2.454, 18.02], [5.5, 4.064, 18.057], [7.281, 7.399, 23.344], [2.529, 2.838, 16.598], [9.115, 3.723, 18.459], [2.034, 9.986, 22.238], [7.378, 0.995, 19.683], [3.818, 6.392, 19.685], [5.674, 4.185, 13.917], [7.065, 2.568, 18.477], [2.03, 5.024, 20.15], [0.389, 4.905, 18.186], [3.792, 0.904, 21.756], [2.034, 8.542, 23.766], [3.621, 0.908, 19.562], [9.458, 1.048, 15.726], [7.282, 0.905, 21.757], [0.287, 3.624, 21.943], [5.532, 8.546, 23.772], [2.038, 4.738, 22.232], [9.035, 6.101, 23.712], [5.537, 3.299, 23.758], [2.364, 8.907, 17.742], [0.979, 4.869, 15.335], [9.902, 10.407, 10.238], [3.535, 3.866, 9.013], [8.274, 8.018, 16.738], [7.404, 5.124, 18.042], [4.223, 2.696, 18.81], [1.775, 10.433, 15.149], [10.185, 8.124, 14.93], [8.558, 3.335, 16.438], [9.131, 2.226, 19.844], [7.267, 4.815, 15.458], [2.536, 1.45, 12.025], [9.442, 2.204, 13.845], [3.097, 9.131, 14.354], [4.041, 2.93, 15.027], [4.903, 7.07, 14.266], [5.542, 7.408, 19.398]]}, "structure_after_r2SCAN": {"cell_angstrom": [10.5, 10.5, 29.0], "elements": "O O Si O O O O O O Si Si O Si Si Si O O O Si O O O Si O O O Si Si O O Si O O O Si O Si O O Si O O O O O Si O Si O Si Si O O Si Si Si O O O O O Si O O O O Si Si O O O O Hf O O Hf Hf O O Hf O O O Hf O O O O O O O O O Hf O O O Hf Hf O O Hf O Hf O O Hf O Hf O Hf O O O Hf O Hf Hf O O O O O Hf Hf O Hf Hf Hf Hf O O O O O O Hf O O O O Hf O O Hg Hg O Hg O O O O O O O Lu Hg Lu Lu Lu O O", "tags": "011110111000001011111011111000010110111000100010011000110110111011010101211221211111222112112222112221111222212121111222221121121111112211222222111111111111111111", "positions_angstrom": [[4.499, 5.243, 8.052], [2.052, 2.727, 9.716], [8.599, 5.763, 12.833], [1.757, 7.835, 13.412], [6.053, 3.12, 11.451], [5.368, 9.921, 7.882], [10.078, 6.389, 12.969], [6.046, 0.548, 12.274], [8.168, 5.787, 11.268], [0.792, 3.009, 8.702], [7.914, 2.068, 6.428], [8.447, 5.785, 8.561], [2.76, 0.124, 5.688], [0.438, 2.083, 5.918], [8.012, 6.649, 9.884], [2.792, 8.955, 5.274], [1.226, 8.528, 10.403], [9.052, 7.926, 9.994], [4.148, 6.439, 15.531], [7.156, 1.333, 14.466], [9.98, 8.895, 12.31], [0.823, 3.657, 5.533], [2.787, 8.887, 10.801], [6.114, 1.107, 9.845], [6.46, 9.263, 14.161], [8.521, 4.311, 13.524], [5.095, 4.056, 12.384], [3.788, 9.513, 8.075], [1.086, 4.467, 7.984], [6.609, 2.054, 5.423], [2.963, 7.455, 6.105], [3.753, 7.556, 10.729], [4.731, 3.863, 5.798], [7.5, 6.688, 13.768], [5.237, 6.923, 10.945], [4.02, 1.155, 5.269], [6.246, 7.765, 13.586], [5.423, 5.78, 16.323], [2.941, 9.839, 12.119], [8.201, 5.135, 7.104], [9.337, 1.757, 5.675], [6.716, 5.608, 6.535], [0.172, 1.681, 12.074], [8.079, 3.522, 7.132], [2.84, 0.066, 7.307], [6.01, 0.874, 8.298], [6.392, 6.944, 9.759], [5.057, 2.26, 5.956], [9.622, 5.495, 6.334], [9.756, 1.472, 10.76], [6.629, 1.639, 11.264], [3.342, 8.028, 7.582], [1.396, 0.926, 5.228], [5.08, 5.308, 6.523], [10.16, 8.926, 10.696], [0.179, 7.867, 13.394], [7.493, 1.018, 7.619], [5.991, 7.887, 12.012], [0.086, 7.715, 17.476], [1.676, 6.366, 6.122], [4.944, 5.412, 11.479], [9.608, 7.417, 16.16], [9.998, 2.644, 9.636], [4.261, 6.503, 5.725], [3.405, 9.794, 9.605], [3.638, 5.244, 18.076], [0.707, 5.04, 6.471], [6.023, 0.328, 13.879], [0.707, 1.94, 7.5], [3.706, 3.22, 12.71], [5.08, 1.998, 7.568], [8.252, 1.703, 11.389], [9.005, 4.872, 22.172], [5.491, 0.277, 19.949], [9.468, 5.855, 15.767], [3.754, 2.286, 23.278], [7.254, 2.287, 23.28], [4.558, 0.657, 14.466], [5.502, 6.235, 23.653], [0.983, 1.432, 16.236], [1.952, 10.354, 20.12], [3.347, 7.753, 16.049], [8.936, 7.632, 19.49], [9.088, 9.221, 18.178], [0.25, 9.009, 21.896], [9.006, 3.43, 23.702], [3.753, 9.008, 21.893], [3.181, 5.199, 15.064], [5.836, 3.097, 16.234], [3.757, 6.287, 21.694], [1.975, 2.374, 19.879], [7.636, 0.177, 17.79], [7.248, 9.007, 21.895], [8.998, 10.121, 22.179], [7.251, 6.288, 21.694], [8.999, 0.987, 23.652], [2.097, 7.537, 19.308], [0.321, 6.492, 19.472], [5.501, 10.125, 22.182], [7.258, 3.758, 21.886], [2.002, 3.428, 23.696], [0.342, 1.158, 19.576], [5.578, 5.032, 19.994], [2.148, 3.746, 18.427], [9.024, 5.126, 20.025], [0.254, 6.289, 21.693], [5.506, 4.875, 22.171], [5.502, 0.99, 23.658], [0.25, 7.532, 23.282], [8.972, 10.293, 20.021], [3.752, 7.533, 23.282], [2.82, 0.592, 17.68], [8.997, 8.676, 23.707], [0.721, 2.825, 14.673], [7.582, 1.706, 16.426], [0.12, 10.466, 17.894], [7.207, 6.475, 19.584], [0.252, 2.285, 23.276], [2.001, 6.233, 23.649], [3.756, 3.757, 21.884], [2.002, 0.986, 23.649], [0.249, 1.038, 21.693], [0.329, 2.568, 17.974], [5.469, 4.177, 18.007], [7.248, 7.532, 23.283], [2.505, 2.973, 16.536], [9.094, 3.832, 18.406], [2.001, 10.12, 22.177], [7.344, 1.104, 19.621], [3.801, 6.505, 19.62], [5.676, 4.284, 13.86], [7.024, 2.677, 18.428], [2.003, 5.144, 20.087], [0.355, 5.027, 18.129], [3.759, 1.038, 21.695], [2.001, 8.676, 23.705], [3.59, 1.04, 19.509], [9.435, 1.159, 15.69], [7.249, 1.038, 21.696], [0.254, 3.758, 21.882], [5.499, 8.679, 23.711], [2.005, 4.872, 22.171], [9.002, 6.235, 23.651], [5.504, 3.432, 23.697], [2.324, 9.043, 17.724], [0.994, 5.015, 15.306], [9.883, 10.457, 10.17], [3.539, 3.86, 9.014], [8.238, 8.104, 16.696], [7.382, 5.229, 17.971], [4.184, 2.818, 18.757], [1.739, 10.568, 15.078], [10.108, 8.25, 14.86], [8.544, 3.438, 16.393], [9.097, 2.334, 19.772], [7.268, 4.939, 15.444], [2.486, 1.528, 12.048], [9.426, 2.302, 13.819], [3.069, 9.229, 14.339], [4.039, 3.042, 14.981], [4.878, 7.179, 14.203], [5.524, 7.509, 19.322]]}, "run_times": ["melt and quench of 2 cells with the learned potential PET-MAD, 64 runs (162 atoms): 2,402 to 5,779 s each on 4 vCPUs (AMD EPYC, Intel Xeon).", "r²SCAN relaxation, 122 runs (162 atoms): 155 to 1,559 s each on 16 vCPUs (AMD EPYC, Intel Xeon).", "HSE06 single point, 3 runs (162 atoms): 502 to 911 s each on 16 vCPUs (AMD EPYC, Intel Xeon)."]}